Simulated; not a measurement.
{"material": "amorphous Hf₉₁Zr₉ oxynitride with 7% N", "nominal_atomic_percent": {"Hf": 31.03, "N": 4.61, "O": 61.29, "Zr": 3.07}, "how_its_cells_were_made": "The learned potential PET-MAD-S 1.6 cooled 6 melts of about 99 atoms (starting temperature 4300 to 4500 K) at 94 to 300 K/ps, with its pressure corrected to DFT's, to 45% of their starting temperature, and then to 300 K in a few ps. VASP, in r²SCAN+rVV10 without spin, then relaxed each glass's atoms and volume at 0 K. Springs kept the hot anions from pairing. So fast a quench leaves more disorder than a real glass has, and the composition may really crystallise or unmix.", "cells": 6, "density": {"method": "The volume that VASP's r²SCAN+rVV10 gave after the learned potential's quench.", "known_error": "It was 4% from the measured density (root mean square) in 45 oxide glasses and dense films.", "g_per_cm3": 9.25}, "thermal_conductivity": {"method": "Calculated by the harmonic theory of Allen and Feldman, in r²SCAN+rVV10 without spin, by our plane-wave PAW DFT code. That relaxed each cell's atoms again at its volume, to 0.003 eV/Å, and found its force constants by perturbation theory, at 500 eV and Γ. They were interpolated to 4×4×4 wavevectors, with the long-ranged forces of the Born charges. A mode's diffusivity sums its couplings to the others by the heat flux, and we gave that sum's delta function a Gaussian's standard deviation of 1.1 to 1.2 meV, which is four spacings of the lower half of the modes. The modes have Bose–Einstein statistics, and the structure is frozen at every temperature. Anharmonicity, the long free paths of sound waves, any electrons' heat and a film's interfaces are left out.", "known_error": "It usually reads low, and it failed its check on films. For about 55 bulk oxide glasses at room temperature, it gave a median 0.8 of the measured value, and 0.65 to 1.1 for eight in ten. About a quarter of those were measured as diffusivities, which we multiplied by our own heat capacities. For 19 oxide and nitride films the median was 0.8 too, but that range was 0.5 to 1.6, and it predicted the changes between one laboratory's films no better than assuming none. In–Zn and In–Ga–Zn oxides read 0.45 to 0.75, and no oxide of Hf or Zr could be checked. Other temperatures are nearly unchecked, and the cold values can be much lower still, as Si₃N₄'s was at 100 K.", "numerical_tests": "In tests on three to fourteen oxide cells each, other k-points, a higher cutoff or HSE06 moved the value at 300 K by under 2%. Twice the atoms moved Al₂O₃'s by 2%, and SiO₂'s by −1 ± 8%. VASP's force constants, with our own sum, agreed within 3% in two cells.", "cautions": ["Some of these results are doubtful; see the notes after them."], "at_300_k_w_per_m_k": 0.866, "its_standard_error_over_the_cells": 0.02, "by_cell_at_300_k_w_per_m_k": {"1": 0.864, "2": 0.955, "3": 0.814, "4": 0.86, "5": 0.83, "6": 0.872}, "thermal_diffusivity_at_300_k_mm2_per_s": 0.34, "by_temperature_w_per_m_k": {"100 K": 0.425, "150 K": 0.585, "200 K": 0.709, "250 K": 0.8, "300 K": 0.866, "400 K": 0.948, "500 K": 0.994, "600 K": 1.02}, "notes_on_the_results": {"cautions": ["In cell 2, some interpolated modes away from Γ are imaginary, and are left out.", "In cell 2, halving or doubling the Gaussian changes the value at 100 K by 11%."]}}, "minimum_thermal_conductivity": {"method": "Cahill and Pohl's formula, for comparison, with the speeds of sound from Voigt's averages of VASP's r²SCAN+rVV10 elastic constants. For those a learned potential proposed how the ions follow a strain.", "known_error": "For about 75 oxides and nitrides, the value at 300 K was a median 1.0 times the measured one, and 0.7 to 1.6 for eight in ten. Such cells' Young's moduli average about a fifth under the measured ones, so the speeds are probably a tenth low.", "longitudinal_and_transverse_speeds_km_per_s": [4.85, 2.52], "at_300_k_w_per_m_k": 0.93, "at_high_temperature_w_per_m_k": 1.0}, "thermodynamics": {"method": "Our harmonic sums over the same r²SCAN+rVV10 modes of our DFT code, at constant volume.", "known_error": "They weren't checked against measurements. They leave out anharmonicity, expansion, the glass transition and the configurational entropy.", "heat_capacity_j_per_g_k": {"100 K": 0.116, "150 K": 0.173, "200 K": 0.217, "250 K": 0.25, "300 K": 0.275, "400 K": 0.306, "500 K": 0.324, "600 K": 0.335}, "vibrational_entropy_at_300_k_j_per_k_and_mole_of_atoms": 20.3, "zero_point_energy_mev_per_atom": 67.6}, "vibrations": {"method": "Our sums over the same harmonic r²SCAN+rVV10 modes and Allen–Feldman diffusivities of our DFT code, with the cells pooled. A participation ratio is 1 where all atoms share a mode's energy equally.", "known_error": "They weren't checked against measurements. In four cells of various glasses, VASP's wavenumbers agreed within about 5 cm⁻¹ (root mean square). So small a cell describes the lowest band poorly, and overstates a localised mode's participation ratio.", "columns": ["per cent of the modes", "their mean diffusivity in mm²/s", "per cent of the conductivity at 300 K", "their mean participation ratio at Γ", "per cent of the infrared intensity at Γ, by the Born charges of every cell"], "by_wavenumber_per_cm": {"0 to 50": [1.8, 0.825, 5.8, 0.18, 0.2], "50 to 100": [8.2, 0.466, 14.7, 0.24, 0.7], "100 to 150": [10.6, 0.401, 16.0, 0.26, 1.4], "150 to 200": [9.0, 0.343, 11.3, 0.31, 2.8], "200 to 250": [8.2, 0.255, 7.4, 0.34, 5.4], "250 to 300": [7.0, 0.248, 5.8, 0.33, 12.5], "300 to 350": [6.2, 0.295, 5.9, 0.32, 14.3], "350 to 400": [6.4, 0.318, 6.1, 0.34, 15.7], "400 to 450": [6.9, 0.335, 6.5, 0.34, 12.8], "450 to 500": [7.0, 0.332, 6.0, 0.32, 10.3], "500 to 550": [6.7, 0.304, 4.8, 0.32, 7.9], "550 to 600": [5.9, 0.285, 3.6, 0.29, 6.3], "600 to 650": [4.4, 0.282, 2.4, 0.27, 3.4], "650 to 700": [3.3, 0.297, 1.7, 0.28, 1.6], "700 to 750": [3.6, 0.262, 1.5, 0.25, 1.8], "750 to 800": [2.9, 0.161, 0.7, 0.15, 1.2], "800 to 850": [1.5, 0.09, 0.2, 0.07, 1.2], "850 to 900": [0.4, 0.017, 0.0, 0.03, 0.4]}}, "dielectric_response": {"method": "Perturbation theory in r²SCAN+rVV10 by our DFT code, on a shifted 2×2×2 mesh, with the ions' part from the harmonic modes at Γ. One soft mode can dominate that part in a cell, so these are medians over every cell.", "known_error": "These weren't themselves checked against measurements. In 356 oxide cells both constants were a median 2% above those of a method in VASP, whose static constant erred by about 25% against measured oxides. That one was 1.6 to 1.8 times too high for five of nine films with much La or Zr, and only 0.4 to 0.6 of the four highest measured constants, those of Nb₂O₅, SrTa₂O₆, LaLuO₃ and a bismuth borate.", "electronic_dielectric_constant": 4.65, "static_dielectric_constant": 22.8, "mean_born_charges_e": {"Hf": 5.0, "N": -3.12, "O": -2.55, "Zr": 5.03}}, "notes_on_the_results": {"remarks": ["2 of the 6 melts showed Bragg peaks at first, and ended amorphous only when cooled again, faster."]}, "run_times": ["r²SCAN+rVV10 relaxation, perturbation theory with a field and Allen–Feldman sums in our DFT code, 6 runs (97 to 102 atoms): 741 to 1,002 s each on 16 vCPUs (AMD EPYC)."]}